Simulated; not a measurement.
{"formula": "HfH2", "space_group": "I4/mmm", "property": "electron–phonon coupling and superconductivity", "method": {"name": "Harmonic phonons and their coupling to the electrons by linear response in r²SCAN, without spin–orbit coupling, and then the isotropic Eliashberg equations, with an assumed μ* of 0.13, the conventional value (arXiv:cond-mat/9604124), which we take at the phonons' root mean square energy", "program": "dft", "known_error": "In our tests on 39 superconductors it gave 0.3 to 5.5 times the measured transition temperature, and typically 1.3 times, on 20 its λ was typically 1.5 times the value inferred from experiment, and a few metals that hardly superconduct, or don't, got transitions of up to 12 K."}, "notes": ["The mesh of phonons stands for a supercell 26 Å wide. The electrons' smearing of 0.4 eV, with which the phonons were calculated, can hide a weak charge-density wave. For the sums over the Fermi surface, the phonons and their coupling were interpolated onto a much denser mesh.", "A transition temperature of zero means that none was found down to 0.1 K."], "structure": {"cell": {"a": 3.465, "c": 4.308}, "sites": [["Hf", "2a", 0, 0, 0], ["H", "4d", 0, 0.5, 0.25]], "relaxed_in": "r²SCAN", "starting_structure": "a measured one from the Crystallography Open Database"}, "values": {"electron_phonon_coupling_lambda": 0.23, "lambda_by_the_element_that_moves": {"Hf": 0.19, "H": 0.04}, "three_lowest_branches_share_of_lambda_percent": 83, "most_strongly_coupled_share_of_the_zone_that_gives_half_of_lambda_percent": 17, "superconducting_temperature_K": 0.0, "superconducting_temperature_at_other_mu_star_K": {"0.10": 0, "0.16": 0}, "superconducting_temperature_anisotropic_K": 0.0, "sommerfeld_coefficient_with_phonon_enhancement_mJ_per_K2_per_mol_of_formula_units": 1.3, "states_of_both_spins_at_fermi_level_per_eV_per_atom": 0.15, "plasma_energy_eV": 4.1, "root_mean_square_fermi_speed_1e6_m_per_s": 0.6, "coupling_weighted_logarithmic_mean_phonon_energy_meV": 16, "coupling_weighted_root_mean_square_phonon_energy_meV": 62, "lambda_times_mean_square_phonon_energy_meV2": 880, "phonon_energy_below_which_half_of_lambda_lies_meV": 12, "highest_phonon_energy_meV": 180}, "ground_state": {"method": "r²SCAN", "program": "dft", "energy_above_hull_meV_per_atom": 0, "magnetic_order": "none"}, "notes_on_the_results": {"notes": ["With an eighth of the points on the mesh for the Fermi surface, λ comes out within 1%. The full mesh's density of states is within 3% of the converged one. There were 5 runs, in which the phonons' mesh, the k-points and the Fermi surface's mesh stood for supercells of the following widths. At 13, 39 and 98 Å, some phonons came out imaginary between the calculated wavevectors, and λ was 0.24. At 16, 33 and 111 Å, some phonons came out imaginary between the calculated wavevectors. At 20, 39 and 111 Å, the same happened. At 23, 46 and 111 Å, the softest phonons depended much on their interpolation, and λ was 0.23. The run at 26, 52 and 111 Å gave this result. Since another run had very soft or imaginary phonons, the crystal may be nearly unstable, and the result is rougher than usual. Plainly interpolated, some phonons would be imaginary, and only their correction on a finer mesh of k-points makes them real, so λ is rougher than usual."]}, "run_times": {"this_property": ["r²SCAN single point (3 atoms, 7×7×7 k-mesh): 4 s on 4 vCPUs (Intel Xeon).", "r²SCAN relaxation (3 atoms, 12×12×12 k-mesh, 6 steps): 6 s on 4 vCPUs (Intel Xeon).", "r²SCAN relaxation (3 atoms, 20×20×20 k-mesh, 6 steps): 7 s on 16 vCPUs (Intel Xeon).", "r²SCAN DFPT electron–phonon coupling with its ground state, Boltzmann resistivity and Eliashberg equations (3 atoms, 12×12×12 k-mesh, 4×4×4 q-mesh, 30×30×30 fine k- and q-mesh): 5.2 min on 16 vCPUs (Intel Xeon).", "r²SCAN DFPT electron–phonon coupling with its ground state, Boltzmann resistivity and Eliashberg equations, 2 runs (3 atoms, 34×34×34 fine k- and q-mesh): 5.7 min (14×14×14 k-mesh, 7×7×7 q-mesh) and 9.7 min (16×16×16 k-mesh, 8×8×8 q-mesh) on 60 vCPUs (Intel Xeon).", "r²SCAN DFPT electron–phonon coupling with its ground state, Boltzmann resistivity and Eliashberg equations, completed despite an imaginary phonon (3 atoms, 10×10×10 k-mesh, 5×5×5 q-mesh, 34×34×34 fine k- and q-mesh): 3.7 min on 16 vCPUs (Intel Xeon).", "r²SCAN DFPT electron–phonon coupling with its ground state, Boltzmann resistivity and Eliashberg equations, completed despite an imaginary phonon (3 atoms, 12×12×12 k-mesh, 6×6×6 q-mesh, 34×34×34 fine k- and q-mesh): 6.1 min on 60 vCPUs (Intel Xeon).", "Together these used 24 vCPU-hours."]}}